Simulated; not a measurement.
{"formula": "GdMoO4Cl", "space_group": "C2/m", "property": "lattice thermal conductivity", "of": {"temperature_K": 300}, "method": {"name": "the phonons' Boltzmann equation with three-phonon, four-phonon and isotope scattering but none by spins, and wave-like tunnelling between branches, on forces from r²SCAN", "program": "The DFT code, phono3py 4.13 and FourPhonon 1.3, with our own scripts for the force constants", "known_error": "In our test of r²SCAN near 300 K on 7 crystals with such strongly damped phonons, it was typically a factor of 1.4 from the measured value, and mostly too low. None of those was a metal or a magnet, or held hydrogen."}, "notes": ["The crystal is taken as perfectly ordered, and any mixing of its elements on one kind of site, as in a solid solution, would usually lower the conductivity, and greatly if their masses differ widely.", "The conductivity is a mean over directions, for the perfect lattice as it is at 0 K, whether or not that survives to this temperature.", "The force constants were fitted to the forces in 100 randomly displaced supercells, with Born charges found by perturbation theory with PBEsol+U, on the crystal as relaxed in that, with a U of 4.38 eV on Mo.", "The forces are those of the antiferromagnetic state that was calculated, at 0 K. Heat that the spins carry is left out, and so is their scattering of phonons. That scattering would lower the lattice's part, above all where the spins are disordered. In our test at 300 K, MnF₂, MnO and MnTe, and NiO and Fe₂O₃ with a U, came out at 0.7 to 1.4 times their measured conductivities, but Cr₂O₃ at 3.4 times.", "The strongest bonds set the cubic forces' share, which says little of a loosely held atom.", "The carriers' medians are weighted by the heat that each mode carries, and that of the free path needn't be the product of the other two. These medians follow whichever modes still carry the heat, so more scattering can raise them.", "Branches are counted from the lowest at each wavevector.", "The phonons' mesh has 630 wavevectors, and a listed mode's share of the heat is that of all its equivalent wavevectors together. The modes nearest Γ also stand for the longer waves that the mesh misses, so their shares, and those of the lowest frequencies, depend on the mesh. The four-phonon rates are sampled at random, so the lifetime and share of a mode that is scattered mostly that way can be far off.", "Tunnelling between branches is in the conductivity, and is left out of the shares of the heat and of the medians.", "The heat capacity and the diffusivity too are the vibrations' alone.", "Wavevectors q are in the reciprocal axes of the conventional cell.", "The remaining notes are on the crystal's structure and ground state.", "In a wide-gap oxide of Ti, V, Nb, Ta, Mo or W, the gap in r²SCAN is typically 0 to 15% below the measured edge of absorption, by our tests.", "r²SCAN can choose the wrong magnetic order, or give one to a crystal that really has none."], "caution": "Some of these results are doubtful; see the notes after them.", "values": {"conductivity_W_per_m_K": 1.9, "conductivity_by_axis_W_per_m_K": {"a": 1.8, "b": 1.7, "c": 2.0}, "principal_conductivities_W_per_m_K": [1.7, 1.7, 2.2], "isotopically_pure_conductivity_W_per_m_K": 1.9, "conductivity_in_100_nm_grains_W_per_m_K": 1.6, "conductivity_by_axis_within_one_100_nm_grain_W_per_m_K": {"a": 1.5, "b": 1.4, "c": 1.7}, "frequency_below_which_heat_is_carried_in_100_nm_grains_cm-1": {"50%": 48, "90%": 214}, "percent_of_heat_by_the_lowest_three_branches_in_100_nm_grains": 66, "lattice_thermal_diffusivity_mm2_per_s": 1.0, "isochoric_heat_capacity_MJ_per_m3_K": 1.85, "heat_carriers": {"median_free_path_nm": 15, "median_speed_km_per_s": 2.6, "median_lifetime_ps": 4.8, "percent_of_heat_capacity_that_carries_half_the_heat": 1.1}, "frequency_below_which_heat_is_carried_cm-1": {"50%": 43, "90%": 184}, "percent_of_heat_by_frequency_cm-1": {"0 to 50": 58, "50 to 100": 23, "100 to 150": 6, "150 to 200": 4, "200 to 250": 2, "250 to 300": 1, "300 to 350": 2, "over 350": 4}, "percent_of_heat_by_branch": {"1": 26, "2": 32, "3": 13, "4": 5, "5": 3, "6": 1, "7 to 42": 20}, "modes_that_carry_the_most_heat": [{"branch": 2, "at": "q = (0, 0, 1/9)", "equivalent_wavevectors": 2, "frequency_cm-1": 15, "speed_km_per_s": 2.8, "lifetime_ps": 58, "percent_of_heat": 2.4}, {"branch": 2, "at": "q = (0, 1/7, 1/9)", "equivalent_wavevectors": 4, "frequency_cm-1": 28, "speed_km_per_s": 3.8, "lifetime_ps": 14, "percent_of_heat": 2.2}, {"branch": 2, "at": "q = (1/5, 0, 0)", "equivalent_wavevectors": 2, "frequency_cm-1": 16, "speed_km_per_s": 2.5, "lifetime_ps": 48, "percent_of_heat": 2.0}, {"branch": 3, "at": "q = (0, 1/7, 1/9)", "equivalent_wavevectors": 4, "frequency_cm-1": 38, "speed_km_per_s": 4.6, "lifetime_ps": 8.2, "percent_of_heat": 1.9}, {"branch": 2, "at": "q = (1/5, 1/7, −1/9)", "equivalent_wavevectors": 4, "frequency_cm-1": 32, "speed_km_per_s": 3.2, "lifetime_ps": 15, "percent_of_heat": 1.6}, {"branch": 3, "at": "q = (0, 0, 1/9)", "equivalent_wavevectors": 2, "frequency_cm-1": 28, "speed_km_per_s": 4.9, "lifetime_ps": 12, "percent_of_heat": 1.6}, {"branch": 2, "at": "q = (1/5, 1/7, 0)", "equivalent_wavevectors": 4, "frequency_cm-1": 33, "speed_km_per_s": 3.3, "lifetime_ps": 13, "percent_of_heat": 1.6}, {"branch": 2, "at": "q = (0, 1/7, 2/9)", "equivalent_wavevectors": 4, "frequency_cm-1": 38, "speed_km_per_s": 4.2, "lifetime_ps": 10.0, "percent_of_heat": 1.4}], "heat_capacity_weighted_anharmonic_linewidth_percent_of_frequency": 4.4, "cubic_forces_at_classical_thermal_displacements_percent_of_harmonic": 14, "four_phonon_percent_of_heat_carrying_phonons_scattering": 23, "tunnelling_percent_of_conductivity": 17}, "structure": {"cell": {"a": 10.321, "b": 7.327, "c": 6.891, "beta": 107.05}, "sites": [["Gd", "4i", 0.2225, 0, 0.113], ["Mo", "4i", 0.3627, 0, 0.7324], ["O", "4i", 0.2951, 0, 0.4693], ["O", "4i", 0.4602, 0, 0.203], ["O", "8j", 0.1978, 0.3124, 0.1526], ["Cl", "4i", 0.0105, 0, 0.7632]], "relaxed_in": "r²SCAN", "starting_structure": "a calculated one from the Materials Project"}, "ground_state": {"method": "r²SCAN", "program": "dft", "energy_above_hull_meV_per_atom": 0, "magnetic_order": "antiferromagnetic", "kind_of_order_is_decided_in_this_method": false}, "notes_on_the_results": {"notes": ["The direction of the lowest principal value lies along b.", "The conductivity would be 32% higher without four-phonon scattering, and unchanged in the relaxation-time approximation.", "Our own correction for the longest sound waves, which phono3py's mesh samples poorly, gives 9% of the conductivity.", "The grains' walls are taken to scatter every phonon. The conductivity in grains includes 0.32 W/(m K) of tunnelling, which was calculated again with the walls' scattering added to the modes' widths. The values by axis within one grain include tunnelling.", "Tunnelling isn't calculated again for the mean values without four-phonon scattering and with one isotope of each element, but is held at 0.32 W/(m K).", "By the fitted force constants, the lowest optical mode at Γ is 51 cm⁻¹, moving the atoms mostly along b, with 84% of its kinetic energy on Cl; and the lowest mode of the waves that double the cell, at q = (0, 0, 1/2), is 30 cm⁻¹, moving the atoms mostly along b, with 42% of its kinetic energy on Gd, 22% on Cl, 20% on Mo and 15% on O. Under 40 cm⁻¹ the fit can be off by tens of cm⁻¹, and can hide a weak instability. A mode can be low because its atoms are heavy, so these shares needn't show which atom is held most loosely.", "At 300 K its phonons are strongly damped. Heat then also shifts their frequencies, which is left out, and can change the value by a third or more.", "A separate calculation of its harmonic spectrum, by frozen waves, found no imaginary mode at its own wavevectors.", "The remaining notes are on the crystal's structure and ground state.", "The magnetic order is undecided, since the lowest states are too close to rank with confidence.", "The gap depends on the order: in r²SCAN and on the same k-points, another state, with a net moment of 7.0 μB per formula unit, has a gap that is 0.07 eV narrower."]}, "run_times": {"this_property": ["Drawing of randomly displaced supercells: 2 s on 4 vCPUs (AMD EPYC).", "r²SCAN single point, 92 runs (spin-polarised): from 13 s (56 atoms, 4 k-points) to 43 s (70 atoms, 9 k-points) on 16 vCPUs, summing to 37 min.", "r²SCAN single point, 12 runs (spin-polarised): from 37 s (42 atoms, 4 k-points) to 47 s (56 atoms, 2 k-points) on 4 vCPUs (AMD EPYC), summing to 8.6 min.", "PBEsol+U single point (14 atoms, 48 k-points, spin-polarised): 22 s on 4 vCPUs (AMD EPYC).", "PBEsol+U single point (14 atoms, 180 k-points, spin-polarised): 15 s on 16 vCPUs (AMD EPYC).", "PBEsol+U relaxation (14 atoms, 48 k-points, spin-polarised, 7 steps): 15 s on 16 vCPUs (AMD EPYC).", "PBEsol+U single point with band energies, 3 runs (14 atoms, 180 k-points, spin-polarised): from 23 s (bands at 15 k-points) to 34 s (bands at 107 k-points) on 16 vCPUs (AMD EPYC), summing to 84 s.", "PBEsol+U DFPT permittivity and Born charges with their ground state (14 atoms, 75 k-points, further k-points of its own for the field's response, spin-polarised): 36 s on 16 vCPUs (AMD EPYC).", "phono3py and FourPhonon, phonon Boltzmann transport with three-phonon scattering and randomly sampled four-phonon processes, after a fit of force constants to given forces (14 atoms, 630 three-phonon q-points): 8.6 min on 16 vCPUs (AMD EPYC).", "Together these used 13 vCPU-hours."]}}